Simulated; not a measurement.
{"formula": "Zr2NbGa", "space_group": "P4/mmm", "property": "orbital make-up of the electronic states", "method": {"name": "r²SCAN, with Löwdin's projections of the states", "program": "our DFT code", "known_error": "In our tests on 61 crystals, our DFT code and VASP agreed within 0.05 eV on a centre and 1 point on a share nine times in ten, but another choice of orbitals often changes a share by 10 to 60% of itself, and typically moves a centre by 0.1 eV, or by 0.3 for an early metal's d and 0.7 for a metal's p."}, "notes": ["Our DFT code projects the states on free atoms' orbitals, made orthogonal by Löwdin's method, and our own script averages over energy, so counts and shares are approximate.", "A shell's centre is the mean energy of the middle 80% of its filled states, over all its element's atoms, and its marks are the means around their 10% and 90% points. Its count includes its share of the bonds, so a formally empty shell has one too.", "Energies are from the Fermi level, and states are counted down to −17 eV. A shell may have gaps between its marks, so its centre is a mean and needn't be a level. Weight in a distant band can pull a mark far out, and the centre too.", "Densities of states are of both spins, and are converged to about 5%, except beside narrow peaks and in dips. Those at the Fermi level are averaged over about 0.1 eV, so beside a steep edge they take in its tail.", "The rest of the states lies in shells that aren't named, such as most elements' outer s, or in no orbital, as between the atoms. Most metals' empty p shells aren't projected on, so their neighbours' counts and shares take in part of that weight."], "structure": {"cell": {"a": 3.502, "c": 6.385}, "sites": [["Zr", "2g", 0, 0, 0.2522], ["Nb", "1c", 0.5, 0.5, 0], ["Ga", "1d", 0.5, 0.5, 0.5]], "relaxed_in": "r²SCAN", "starting_structure": "a calculated one from the Alexandria database"}, "values": {"filled_shells": {"Zr 4d": {"electrons_per_atom": 3.1, "centre_eV": -1.45, "lower_mark_eV": -3.9, "upper_mark_eV": -0.3}, "Nb 4d": {"electrons_per_atom": 4.3, "centre_eV": -1.2, "lower_mark_eV": -2.7, "upper_mark_eV": -0.3}, "Ga 4s": {"electrons_per_atom": 1.1, "centre_eV": -6.54, "lower_mark_eV": -7.8, "upper_mark_eV": -3.8}, "Ga 4p": {"electrons_per_atom": 2.3, "centre_eV": -2.16, "lower_mark_eV": -4.6, "upper_mark_eV": -0.3}}, "states_at_the_fermi_level_per_eV_per_atom": 1.11, "mean_states_per_eV_per_atom_in_ranges_from_the_fermi_level": {"−1.5 to 0 eV": 1.27, "−0.3 to 0 eV": 1.27, "0 to 0.3 eV": 0.84, "0 to 1.5 eV": 0.6}, "shares_at_the_fermi_level_percent": {"Zr 4d": 44, "Nb 4d": 33, "Ga 4p": 14, "the rest": 8}, "states_at_the_fermi_level_per_eV_per_atom_of_its_element": {"Zr 4d": 0.98, "Nb 4d": 1.48, "Ga 4s": 0.022, "Ga 4p": 0.61}}, "ground_state": {"method": "r²SCAN", "program": "our DFT code", "energy_above_hull_meV_per_atom": 106, "magnetic_order": "none"}, "notes_on_the_results": {"notes": ["Within 1.5 eV of the Fermi level the density of states, per eV and atom and averaged over about 0.1 eV, is highest (1.70) at −0.70 eV. It stays above half of that from −1.43 to +0.13 eV. Within 1.5 eV of the Fermi level it is lowest (0.40) at +0.85 eV."]}, "run_times": {"this_property": ["Our DFT code, r²SCAN single point with density of states (4 atoms, 600 k-points, 3,971-point k-mesh for the density of states): 18 s on 4 vCPUs (Intel Xeon)."]}}